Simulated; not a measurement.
{"formula": "C9H14Cl3HgN", "space_group": "Ama2", "property": "orbital make-up of the electronic states", "method": {"name": "r²SCAN+rVV10, with Löwdin's projections of the states", "program": "our DFT code", "known_error": "In our tests on 61 crystals, our DFT code and VASP agreed within 0.05 eV on a centre and 1 point on a share nine times in ten, but another choice of orbitals often changes a share by 10 to 60% of itself, and typically moves a centre by 0.1 eV, or by 0.3 for an early metal's d and 0.7 for a metal's p."}, "notes": ["Our DFT code projects the states on free atoms' orbitals, made orthogonal by Löwdin's method, and our own script averages over energy, so counts and shares are approximate.", "A shell's centre is the mean energy of the middle 80% of its filled states, over all its element's atoms, and its marks are the means around their 10% and 90% points. Its count includes its share of the bonds, so a formally empty shell has one too.", "What a shell has below the lowest energy that is counted, as in the 2s bands of N, O and F, is left out, so its count can be short.", "Energies are from the valence-band top, and states are counted down to −12 eV, or −17 for Hg 5d. A shell may have gaps between its marks, so its centre is a mean and needn't be a level. Weight in a distant band can pull a mark far out, and the centre too.", "The shares of the highest filled and the lowest empty state are means over any states that are degenerate with them. Those within 0.3 eV can differ, since a flatter band nearby can outweigh that state.", "These states are calculated without spin–orbit coupling, which would split Hg 5d.", "The remaining notes are on the crystal's structure and ground state.", "The gap in r²SCAN+rVV10 is typically 20 to 30% too narrow, by our tests."], "caution": "Some of these results are doubtful; see the notes after them.", "values": {"filled_shells": {"N 2p": {"electrons_per_atom": 2.6, "centre_eV": -6.18, "lower_mark_eV": -9.4, "upper_mark_eV": -3.5}, "H 1s": {"electrons_per_atom": 0.7, "centre_eV": -5.13, "lower_mark_eV": -9.2, "upper_mark_eV": -3.0}, "Hg 5d": {"electrons_per_atom": 10.0, "centre_eV": -5.18, "lower_mark_eV": -5.6, "upper_mark_eV": -3.1}, "C 2p": {"electrons_per_atom": 3.0, "centre_eV": -4.4, "lower_mark_eV": -8.4, "upper_mark_eV": -0.7}, "Cl 3p": {"electrons_per_atom": 5.6, "centre_eV": -1.25, "lower_mark_eV": -3.7, "upper_mark_eV": -0.4}}, "shares_within_0.3_eV_of_the_valence_band_top_percent": {"C 2p": 58, "Cl 3p": 37, "Hg 5d": 4, "the rest": 1}, "shares_within_0.3_eV_of_the_conduction_band_bottom_percent": {"Cl 3p": 33, "H 1s": 2, "C 2p": 1, "Hg 5d": 1, "the rest": 62}, "shares_of_the_highest_filled_state_percent": {"Cl 3p": 52, "C 2p": 42, "Hg 5d": 4, "the rest": 1}, "shares_of_the_lowest_empty_state_percent": {"Cl 3p": 31, "H 1s": 5, "Hg 5d": 1, "C 2p": 1, "the rest": 62}}, "structure": {"cell": {"a": 7.204, "b": 14.358, "c": 12.369}, "sites": [["N", "4b", 0.25, 0.1924, -0.0015], ["H", "4b", 0.25, 0.006, -0.001], ["H", "4b", 0.25, 0.1367, 0.3692], ["H", "4b", 0.25, 0.2432, 0.2133], ["H", "4b", 0.25, 0.3322, 0.9508], ["H", "4b", 0.25, 0.4017, 0.6563], ["H", "4b", 0.25, 0.4672, 0.8422], ["H", "8c", 0.0412, 0.3126, 0.4817], ["H", "8c", 0.0812, 0.1003, 0.9067], ["H", "8c", 0.0836, 0.2176, 0.8609], ["H", "8c", 0.1253, 0.3101, 0.072], ["Hg", "4b", 0.25, 0.0557, 0.6564], ["C", "4b", 0.25, 0.0128, 0.2726], ["C", "4b", 0.25, 0.0354, 0.0798], ["C", "4b", 0.25, 0.1085, 0.2878], ["C", "4b", 0.25, 0.1311, 0.0963], ["C", "4b", 0.25, 0.1688, 0.1996], ["C", "4b", 0.25, 0.2937, 0.0264], ["C", "4b", 0.25, 0.4764, 0.6686], ["C", "8c", 0.0799, 0.1727, 0.9319], ["Cl", "4a", 0, 0, 0.5167], ["Cl", "4b", 0.25, 0.2238, 0.6495], ["Cl", "4b", 0.25, 0.4323, 0.2902]], "relaxed_in": "r²SCAN+rVV10", "starting_structure": "a measured one from the Crystallography Open Database"}, "ground_state": {"method": "r²SCAN+rVV10", "program": "our DFT code", "energy_above_hull_meV_per_atom": 135, "magnetic_order": "none"}, "notes_on_the_results": {"notes": ["The rest of the states lies in shells that aren't named, such as most elements' outer s, or in no orbital, as between the atoms. At the conduction-band bottom it is so large that the named shells are a poor description. Most metals' empty p shells aren't projected on, so their neighbours' counts and shares take in part of that weight.", "The remaining notes are on the crystal's structure and ground state.", "Its volume ends 5% smaller than in the measured structure from which it began. The calculation leaves out thermal and zero-point expansion."]}, "run_times": {"this_property": ["Our DFT code, r²SCAN+rVV10 single point with density of states (56 atoms, 36 k-points, 288-point k-mesh for the density of states): 1.9 min on 16 vCPUs (AMD EPYC)."]}}